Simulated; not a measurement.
{"formula": "Sr2MgIr2", "space_group": "C2/c", "property": "relaxed structure and formation energy", "method": {"name": "r²SCAN", "program": "our DFT code", "known_error": "On alloys and other crystals with few anions or none in our tests, it missed measured formation enthalpies by 0.05 eV per atom and volumes by 1.5% on average. Its competing phases and elements may have used any of our builds. Put on one zero, their energies agreed within 0.13 meV per atom in nine of ten, but about one magnetic run in fifty ended in another state."}, "notes": ["A learned potential took the relaxation's first steps, and DFT finished it. No distortion of lower symmetry was looked for, except any that an order of spins or orbitals brings, so the crystal may be unstable against one.", "The values with spin–orbit coupling rest on a further run, with no atom moved and the spins started along c. All the others leave it out. In our tests on six compounds, our DFT code and VASP differed by 0.01 eV per atom on average in the coupling's effect on the formation energy.", "The hull is built from a list of measured and predicted phases of these elements, in the same method. Most of those were relaxed by a learned potential and then loosely by DFT, which in a few left the potential's cell as it was.", "In our tests the cohesive energies of 22 transition metals missed by 0.4 eV per atom on average, and a compound carries its elements' errors in proportion.", "The states at the Fermi level are averaged over about 0.1 eV.", "The formation energy is relative to fcc Sr (ferromagnetic in r²SCAN, unlike the real metal; the moments lower that metal by about 8 meV per Sr atom), hcp Mg and fcc Ir."], "caution": "Some of these results are doubtful; see the notes after them.", "values": {"formation_energy_eV_per_atom": -0.284, "energy_above_hull_meV_per_atom": 62, "cohesive_energy_eV_per_atom": 4.19, "band_gap_eV": 0.0, "states_at_fermi_level_per_eV_per_atom": 0.54, "unenhanced_sommerfeld_coefficient_mJ_per_K2_per_mol_of_atoms": 1.27, "density_g_per_cm3": 7.98, "volume_Å3_per_atom": 24.3, "magnetic_order": "ferromagnetic", "kind_of_order_is_decided_in_this_method": false, "net_moment_μB_per_formula_unit": 0.39, "formation_energy_with_spin_orbit_eV_per_atom": -0.267, "band_gap_with_spin_orbit_eV": 0.0, "states_at_fermi_level_with_spin_orbit_per_eV_per_atom": 0.58, "dimensions_of_bonding": 3, "is_polar": false, "nearest_neighbours_Å": {"Ir–Ir": 2.53, "Mg–Ir": 2.7, "Sr–Ir": 3.14}, "neighbours": {"Sr": "6 Ir at 3.14 to 3.27 Å, 4 Mg at 3.30 to 3.80 Å and 5 Sr at 3.72 to 3.82 Å", "Mg": "4 Ir (2 at 2.70 and 2 at 2.71 Å) and 8 Sr at 3.30 to 3.80 Å", "Ir": "1 Ir at 2.53 Å, 2 Mg at 2.70 and 2.71 Å and 6 Sr at 3.14 to 3.27 Å"}, "lowest_mixture_of_other_formulas": [{"formula": "SrIr", "space_group": "P6_3/mmc", "share_of_atoms": 0.6, "formation_energy_eV_per_atom": -0.361, "structure_is_by_analogy": true}, {"formula": "SrMg2Ir", "space_group": "Cmcm", "share_of_atoms": 0.4, "formation_energy_eV_per_atom": -0.323, "structure_is_from": "OQMD"}], "energy_above_that_mixture_meV_per_atom": 62}, "structure": {"cell": {"a": 10.104, "b": 6.019, "c": 8.182, "beta": 102.4}, "sites": [["Sr", "8f", 0.1489, 0.1388, 0.1471], ["Mg", "4e", 0, 0.5905, 0.25], ["Ir", "8f", 0.1419, 0.3507, 0.508]], "relaxed_in": "r²SCAN", "before_relaxation": {"source": "a calculated one from the Alexandria database", "space_group": "C2/c", "cell": {"a": 10.241, "b": 6.027, "c": 8.215, "beta": 102.6}, "sites": [["Sr", "8f", 0.1488, 0.1409, 0.1466], ["Mg", "4e", 0, 0.5939, 0.25], ["Ir", "8f", 0.1409, 0.348, 0.5077]]}}, "notes_on_the_results": {"notes": ["Another structure of this formula, one from Alexandria in space group Immm, lies 15 meV per atom below the crystal. That structure has a formation energy of −0.299 eV per atom and 23.9 Å³ per atom, and is listed with 5 atoms in its primitive cell. On its own mesh of k-points, that structure's gap is zero in r²SCAN.", "The magnetic order is undecided, since the lowest states are too close to rank with confidence. DFT often gives a metal weak moments that the real one lacks, so this one's may not be real."]}, "run_times": {"relaxation_and_ground_state": ["The learned potential PET-MAD, first guess at the structure, which DFT may not use (10 atoms): 10 s on 4 vCPUs (Intel Xeon).", "Our DFT code, r²SCAN single point, 2 runs (10 atoms): 17 s (144 k-points, light settings) and 23 s (48 k-points, spin-polarised) on 4 vCPUs (Intel Xeon).", "Our DFT code, r²SCAN single point, 13 runs (spin-polarised): from 10 s (10 atoms, 144 k-points, light settings) to 60 s (10 atoms, 384 k-points) on 16 vCPUs (Intel Xeon), summing to 6.6 min.", "Our DFT code, r²SCAN relaxation (10 atoms, 192 k-points, spin-polarised, 5 steps): 26 s on 16 vCPUs (Intel Xeon).", "Our DFT code, r²SCAN single point with band energies (10 atoms, 384 k-points, bands at 268 k-points, spin-polarised): 46 s on 16 vCPUs (Intel Xeon).", "Our DFT code, r²SCAN single point with density of states (10 atoms, 75 k-points, 600-point k-mesh for the density of states, spin-polarised): 14 s on 16 vCPUs (Intel Xeon).", "Our DFT code, r²SCAN+SOC single point with density of states (10 atoms, 75 k-points, 600-point k-mesh for the density of states): 40 s on 16 vCPUs (AMD EPYC).", "Together these used 2.4 vCPU-hours."]}}